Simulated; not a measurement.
{"title": "SiHCl₃(g) → SiHCl₂* + Cl*, at the two atoms of one dimer (bare Si and bare Si) on otherwise H-covered Si(001)-2×1, with one C atom in the nearest like top site that isn't bonded to the site", "sort": "dissociative adsorption", "process": "epitaxy on Si from the vapour, or its doping, pretreatment or contamination", "equation": "SiHCl₃(g) → SiHCl₂* + Cl*", "surface": "H-covered Si(001)-2×1, with one C atom in the nearest like top site that isn't bonded to the site: rows of dimers, eight to a cell. Each dangling bond bears H, except at the reacting site. The site is the two atoms of one dimer (Si and Si), which are bare. What it costs to uncover a site isn't counted. In the equation, * marks a group on the surface.", "molecules": ["trichlorosilane"], "series": [{"series": "dissociative adsorption, as a guest atom changes (reaction: SiHCl₃(g) → SiHCl₂* + Cl*; crystal: Si; face: (001)-2×1; cover of the other sites: H; at the two atoms of one dimer (bare Si and bare Si))", "what_changes": "a guest atom", "here": "with one C atom in the nearest like top site that isn't bonded to the site"}, {"series": "dissociative adsorption, as the reaction changes (crystal: Si; face: (001)-2×1; cover of the other sites: H; a guest atom: with one C atom in the nearest like top site that isn't bonded to the site; at the two atoms of one dimer (bare Si and bare Si))", "what_changes": "the reaction", "here": "SiHCl₃(g) → SiHCl₂* + Cl*"}], "method": {"slab": "The slab has 7 atomic layers, and was built at the bulk's r²SCAN+rVV10 lattice constants. Its lowest two layers are held, as is the underside's ending of H. The top's reconstruction and cover were chosen, and weren't tested against others. For this record DFT relaxed all but the 64 held atoms of the slab's 158 (Si₁₁₁CH₄₆), in a periodic cell of 15.37 by 15.37 Å at 90° (2.36 nm²) that is 27.5 Å high.", "dft": "Plane-wave PAW DFT in our DFT code, with a cutoff of 510 eV (around which the plane waves fade out), the single k-point (0.25, 0.25), Gaussian smearing of 0.02 eV and a dipole correction. Each gas is one molecule in a box, at the same cutoff. Structures were converged on r²SCAN+rVV10's own forces, to 0.03 eV/Å unless a doubt says otherwise, by our optimiser, in which a learned potential only chooses the next point. Each energy is then a single point with a search for lower electronic states, magnetic ones included. The values in HSE06-D3(BJ), rev-vdW-DF2 and RPBE are such single points on r²SCAN+rVV10's structures, and not those methods' own minima or saddles. RPBE has no dispersion term, so can put a state that dispersion binds, as it does a large adsorbed molecule, far too high.", "search": "Paths were searched with the potential PET-MAD (PET-MAD-S 1.6, learned from r²SCAN without spin), with D3(BJ) added. From 2 choices of reacting atoms it relaxed 112 poses with the bonds half made, tried to climb from 16 of them to saddles, and drove the bonds from 10 other starts, and found 9 paths, repeats included. 2 of the lowest paths were then tried in DFT. The record gives one that runs downhill from the gas if there is one, and otherwise the lowest, preferring those without side reactions. Each saddle has a negative curvature in DFT, and was followed down on both sides. A lower path, or another reaction altogether, may exist. Any barrier between the gas and the path's start wasn't searched for in DFT.", "clusters": "A value “on a cluster” is the slab's in HSE06-D3(BJ), plus the named method's less HSE06-D3(BJ)'s on H13Cl3Si10, which is cut from each structure around the reacting atoms, with H on its 12 cut bonds. A gas is its own cluster. Those runs are our DFT code's, all-electron and scalar-relativistic, with the functionals in x2c-TZVPPall with added diffuse functions, and with no counterpoise correction. Whatever the cluster leaves out, such as most of a molecule's binding by dispersion, stays the hybrid's. As a test of the cut, the change from r²SCAN+rVV10 to HSE06-D3(BJ) in the barrier differs by 0.07 eV between cluster and slab, or 27% of that value.", "zero_point_terms": "They are harmonic, from the vibrations of 11 atoms at and around the reacting bonds, with all the others held. Each is for r²SCAN+rVV10's own states, and needn't suit a method whose value is between others.", "warnings": "The optimiser's points go through the program's interface for dynamics, which can warn of a trajectory's energy whenever the search jumps to an unrelated structure. A real change of electronic state at a given structure shows against its single point, and is then listed as a doubt."}, "known_errors": ["This sort of step missed our check against measurements. Against 3 measured activation energies of hydrides' and HCl's sticking on Si(001) and Ge(001), with zero-point terms added and the lowest of our mechanisms for each, r²SCAN+rVV10 was off by 0.33 eV on average (98% of their mean size), and too low in each. On the same structures the error was 0.26 eV (77%) in HSE06-D3(BJ), 0.21 eV (62%) in rev-vdW-DF2, 0.19 eV (57%) in RPBE. An apparent activation energy of sticking is only a rough measure of the saddle's energy from the gas.", "In 94 random steps of this kind, a second search with two to four times the tries found a path more than 0.1 eV lower, or one with no barrier, in 6, where barriers averaged 1.0 eV. Six slower ones hadn't ended, and neither search can find a mechanism that wasn't among its routes.", "On our structures, mostly of non-metals, VASP's single points repeated 133 of r²SCAN+rVV10's barriers to 0.008 eV on average (1% of their mean size), and 159 reaction energies to 0.012 eV (1%). A finer k-mesh moved such values by under 0.01 eV on average (under 1%), and by 0.17 eV at most.", "Energies are electronic ones, extrapolated to no smearing, with no zero-point, thermal or entropy terms and no spin–orbit coupling. They hold for this slab and coverage, and the slab's size wasn't varied for this case."], "reacting_bonds": {"site_and_mechanism": "SiHCl₂ goes to a surface Si atom and Cl to the other", "bonds_to_form": ["Si159–Si11", "Cl160–Si12"], "bonds_to_break": ["Si159–Cl160"]}, "outcome": "One saddle was found on the path.", "values": [{"quantity": "barrier", "definition": "The energy of the saddle less that of the adsorbed complex. The path itself starts 0.06 eV above the latter, and no barrier between those two was calculated.", "eV": {"r²SCAN+rVV10": 0.26, "HSE06-D3(BJ)": 0.26, "rev-vdW-DF2": 0.27, "RPBE": 0.13, "ωB97M-V on a cluster": 0.3}, "agreement": "The slab's 3 methods with dispersion span 0.01 eV, or 4% of r²SCAN+rVV10's value.", "zero_point_term_to_add_eV": {"r²SCAN+rVV10": -0.01}}, {"quantity": "saddle's energy from the gas", "definition": "The energy of the saddle less that of the reactants apart. It's negative where the saddle lies below the gas's level.", "eV": {"r²SCAN+rVV10": -0.17, "HSE06-D3(BJ)": -0.36, "rev-vdW-DF2": -0.17, "RPBE": 0.41, "ωB97M-V on a cluster": -0.28}, "agreement": "The slab's 3 methods with dispersion agree on the sign, and span 0.19 eV, or 112% of r²SCAN+rVV10's value. RPBE, without dispersion, has the opposite sign to r²SCAN+rVV10.", "zero_point_term_to_add_eV": {"r²SCAN+rVV10": 0.0}}, {"quantity": "reverse barrier", "definition": "The energy of the saddle less that of the path's end.", "eV": {"r²SCAN+rVV10": 2.28, "HSE06-D3(BJ)": 2.3, "rev-vdW-DF2": 2.14, "RPBE": 2.0, "ωB97M-V on a cluster": 2.29}, "agreement": "The slab's 3 methods with dispersion span 0.16 eV, or 7% of r²SCAN+rVV10's value.", "zero_point_term_to_add_eV": {"r²SCAN+rVV10": -0.03}}, {"quantity": "largest rise", "definition": "Each method's own largest rise from one state to a later one, between the reactants and the products, among the states that it calculated. In r²SCAN+rVV10 it's from the adsorbed complex to the saddle.", "eV": {"r²SCAN+rVV10": 0.26, "HSE06-D3(BJ)": 0.26, "rev-vdW-DF2": 0.27, "RPBE": 0.41, "ωB97M-V on a cluster": 0.3}, "agreement": "The slab's 3 methods with dispersion span 0.01 eV, or 4% of r²SCAN+rVV10's value.", "zero_point_term_to_add_eV": {"r²SCAN+rVV10": -0.01}}, {"quantity": "adsorption energy", "definition": "The energy of the adsorbed complex less that of the reactants apart. It's negative where the gas binds, before it reacts. Only places near the reacting sites were searched.", "eV": {"r²SCAN+rVV10": -0.43, "HSE06-D3(BJ)": -0.61, "rev-vdW-DF2": -0.44, "RPBE": 0.27, "ωB97M-V on a cluster": -0.58}, "agreement": "The slab's 3 methods with dispersion agree on the sign, and span 0.18 eV, or 42% of r²SCAN+rVV10's value. RPBE, without dispersion, has the opposite sign to r²SCAN+rVV10.", "zero_point_term_to_add_eV": {"r²SCAN+rVV10": 0.01}}, {"quantity": "reaction energy", "definition": "The energy of the path's end less that of the reactants apart. It's negative where the step releases energy. The product is the minimum in which this path ends, and may not be the lowest.", "eV": {"r²SCAN+rVV10": -2.45, "HSE06-D3(BJ)": -2.66, "rev-vdW-DF2": -2.31, "RPBE": -1.59, "ωB97M-V on a cluster": -2.58}, "agreement": "The slab's 3 methods with dispersion agree on the sign, and span 0.35 eV, or 14% of r²SCAN+rVV10's value. RPBE, without dispersion, has the same sign as r²SCAN+rVV10.", "zero_point_term_to_add_eV": {"r²SCAN+rVV10": 0.02}}, {"quantity": "reaction energy to the lowest product found", "definition": "The same equation's energy, to the lowest product of a separate search over sites and conformers, which a learned potential proposed and DFT relaxed. No path to that product was calculated. This case's series take this value. Its route or site, before it relaxed: SiHCl₂ goes to a surface Si atom and Cl to the other. In it Si11 is bonded to Si159, Si27, Si23 and Si12; Si12 is bonded to Cl160, Si24, Si28 and Si11; Si159 is bonded to H163, Cl161, Cl162 and Si11; Cl160 is bonded to Si12.", "eV": {"r²SCAN+rVV10": -2.53, "HSE06-D3(BJ)": -2.75, "rev-vdW-DF2": -2.39, "RPBE": -1.62}, "agreement": "The slab's 3 methods with dispersion agree on the sign, and span 0.36 eV, or 14% of r²SCAN+rVV10's value. RPBE, without dispersion, has the same sign as r²SCAN+rVV10."}], "rate_constants": {"about": "log₁₀ of rates in s⁻¹ over one saddle at one site, by harmonic transition-state theory. Each takes its method's energies, and r²SCAN+rVV10's quantum vibrations of the atoms that the zero-point terms cover, with those under 50 cm⁻¹ raised to that. The spread is that of the methods with dispersion. It isn't the whole error, since tunnelling, other paths, anharmonic motion and the other atoms' entropy are left out. None is given where a barrier is too low for the theory, or from a molecule that the method binds by under 3kT. They haven't been checked against measurements, and aren't rates of growth or etching.", "tables": [{"of": "From the gas over the saddle. It's for a free site and an ideal gas at 1 Torr, and holds while adsorbed molecules mostly desorb again. None is given where they would mostly fill the site.", "rates": [{"celsius": 400, "log10_per_second": {"r²SCAN+rVV10": 1.9, "HSE06-D3(BJ)": 3.3, "rev-vdW-DF2": 1.9, "RPBE": -2.4, "ωB97M-V on a cluster": 2.7}, "spread_in_decades": 1.4}, {"celsius": 600, "log10_per_second": {"r²SCAN+rVV10": 1.8, "HSE06-D3(BJ)": 2.9, "rev-vdW-DF2": 1.8, "RPBE": -1.5, "ωB97M-V on a cluster": 2.4}, "spread_in_decades": 1.1}, {"celsius": 800, "log10_per_second": {"r²SCAN+rVV10": 1.8, "HSE06-D3(BJ)": 2.7, "rev-vdW-DF2": 1.8, "RPBE": -0.9, "ωB97M-V on a cluster": 2.3}, "spread_in_decades": 0.9}, {"celsius": 1000, "log10_per_second": {"r²SCAN+rVV10": 1.8, "HSE06-D3(BJ)": 2.6, "rev-vdW-DF2": 1.8, "RPBE": -0.5, "ωB97M-V on a cluster": 2.3}, "spread_in_decades": 0.8}]}, {"of": "From the adsorbed complex over the saddle. The molecule can desorb instead, so this doesn't rank gases by how readily they react.", "rates": [{"celsius": 400, "log10_per_second": {"r²SCAN+rVV10": 10.0, "HSE06-D3(BJ)": 10.0, "rev-vdW-DF2": 9.9, "RPBE": null, "ωB97M-V on a cluster": 9.7}, "spread_in_decades": 0.3}, {"celsius": 600, "log10_per_second": {"r²SCAN+rVV10": 10.4, "HSE06-D3(BJ)": 10.4, "rev-vdW-DF2": 10.4, "RPBE": null, "ωB97M-V on a cluster": 10.2}, "spread_in_decades": 0.2}, {"celsius": 800, "log10_per_second": {"r²SCAN+rVV10": 10.7, "HSE06-D3(BJ)": 10.7, "rev-vdW-DF2": 10.7, "RPBE": null, "ωB97M-V on a cluster": 10.5}, "spread_in_decades": 0.2}, {"celsius": 1000, "log10_per_second": {"r²SCAN+rVV10": 10.9, "HSE06-D3(BJ)": 10.9, "rev-vdW-DF2": 10.8, "RPBE": null, "ωB97M-V on a cluster": 10.7}, "spread_in_decades": 0.2}]}, {"of": "Backwards from the path's end over the saddle.", "rates": [{"celsius": 400, "log10_per_second": {"r²SCAN+rVV10": -4.3, "HSE06-D3(BJ)": -4.5, "rev-vdW-DF2": -3.3, "RPBE": -2.2, "ωB97M-V on a cluster": -4.4}, "spread_in_decades": 1.2}, {"celsius": 600, "log10_per_second": {"r²SCAN+rVV10": -0.4, "HSE06-D3(BJ)": -0.5, "rev-vdW-DF2": 0.4, "RPBE": 1.2, "ωB97M-V on a cluster": -0.5}, "spread_in_decades": 0.9}, {"celsius": 800, "log10_per_second": {"r²SCAN+rVV10": 2.0, "HSE06-D3(BJ)": 1.9, "rev-vdW-DF2": 2.7, "RPBE": 3.3, "ωB97M-V on a cluster": 2.0}, "spread_in_decades": 0.8}, {"celsius": 1000, "log10_per_second": {"r²SCAN+rVV10": 3.7, "HSE06-D3(BJ)": 3.6, "rev-vdW-DF2": 4.3, "RPBE": 4.8, "ωB97M-V on a cluster": 3.7}, "spread_in_decades": 0.7}]}]}, "notes": ["HSE06-D3(BJ)'s values, and those on a cluster that build on them, are less sure, since the program warned of the adsorbed complex (dispersion reference change)."], "states": {"about": "All of these are r²SCAN+rVV10's, unless a key names another method. An atom's number is its place in the cell, and a bonded neighbour is any atom within about 1.3 times the sum of the covalent radii, which at a saddle can be a mere contact. Energies count from the surface before the step, with any arriving gas far away. An imaginary wavenumber is from DFT's curvature along a direction that the optimiser's model gave, so its size is a lower limit. Stiff vibrations are the harmonic ones above 1300 cm⁻¹, of the atoms around the reacting bonds alone. Bader's charges are left out where their basins were doubtful, and on a slab with covalent bonds between like atoms, where their signs can mislead. Löwdin's are on another scale, and are too positive by the electrons that their orbitals miss, as their mean shows. A slab's gap and edges are those of the whole thin slab at its k-points, surface states and underside included, so they aren't the material's own. Those points omit Γ, so they can overstate even the slab's gap, and serve only to compare states. Where a molecule has no bound empty level, its LUMO is a state of its box. The dipole is the whole cell's, and is positive where its positive end is on top.", "in_order": [{"state": "the surface before the step", "is": "a minimum", "bonded_neighbours_Å": {"Si11": "Si12 2.28, Si27 2.38, Si23 2.38", "Si12": "Si11 2.28, Si24 2.36, Si28 2.38"}, "loewdin_charges_e": {"Si11": 0.17, "Si12": -0.13, "mean of all atoms": 0.04}, "gap_eV": {"r²SCAN+rVV10": 1.09, "HSE06-D3(BJ)": 1.47}, "band_edges_from_the_vacuum_eV": {"r²SCAN+rVV10": {"highest_filled": -5.07, "lowest_empty": -3.98}, "HSE06-D3(BJ)": {"highest_filled": -5.24, "lowest_empty": -3.77}}, "dipole_e_Å": 0.2}, {"state": "the arriving gas", "is": "a molecule of SiHCl₃", "lengths_Å": {"Si159–Cl160": 2.03}, "stiff_vibrations_per_cm": [2303], "bonded_neighbours_Å": {"Si159": "H163 1.47, Cl162 2.03, Cl160 2.03, Cl161 2.03", "Cl160": "Si159 2.03"}, "loewdin_charges_e": {"Si159": 1.09, "Cl160": -0.22, "mean of all atoms": 0.07}, "homo_lumo_gap_eV": {"r²SCAN+rVV10": 7.45, "HSE06-D3(BJ)": 8.21}}, {"state": "the adsorbed complex", "is": "a minimum off the path, the lowest that was found with the gas whole, which may lie at another site", "energy_eV": -0.43, "lengths_Å": {"Si159–Cl160": 2.03, "Cl162–Si11": 3.44, "Cl160–H151": 2.83}, "stiff_vibrations_per_cm": [2274], "bonded_neighbours_Å": {"Si11": "Si12 2.30, Si27 2.38, Si23 2.38", "H151": "C7 1.10", "Si159": "H163 1.47, Cl161 2.02, Cl160 2.03, Cl162 2.04", "Cl160": "Si159 2.03", "Cl162": "Si159 2.04"}, "loewdin_charges_e": {"Si11": 0.18, "H151": 0.21, "Si159": 1.06, "Cl160": -0.2, "Cl162": -0.2, "mean of all atoms": 0.04}, "gap_eV": {"r²SCAN+rVV10": 1.15, "HSE06-D3(BJ)": 1.54}, "dipole_e_Å": 0.18}, {"state": "the path's start", "is": "a minimum", "energy_eV": -0.36, "lengths_Å": {"Si159–Si11": 4.12, "Cl160–Si12": 3.19, "Si159–Cl160": 2.05}}, {"state": "the saddle", "is": "a saddle", "energy_eV": -0.17, "lengths_Å": {"Si159–Si11": 3.13, "Cl160–Si12": 2.46, "Si159–Cl160": 2.15}, "angles_deg": {"Cl160–Si159–Si11": 82, "Si159–Cl160–Si12": 102}, "imaginary_wavenumber_per_cm": 108, "stiff_vibrations_per_cm": [2321], "bonded_neighbours_Å": {"Si11": "Si12 2.34, Si27 2.42, Si23 2.43", "Si12": "Si24 2.32, Si11 2.34, Si28 2.34, Cl160 2.46", "Si159": "H163 1.46, Cl161 2.03, Cl162 2.07, Cl160 2.15", "Cl160": "Si159 2.15, Si12 2.46"}, "loewdin_charges_e": {"Si11": -0.25, "Si12": 0.27, "Si159": 1.0, "Cl160": -0.09, "mean of all atoms": 0.04}, "gap_eV": {"r²SCAN+rVV10": 1.5, "HSE06-D3(BJ)": 1.92}, "dipole_e_Å": 0.19}, {"state": "the path's end", "is": "a minimum", "energy_eV": -2.45, "lengths_Å": {"Si159–Si11": 2.34, "Cl160–Si12": 2.08, "Si159–Cl160": 4.42}, "stiff_vibrations_per_cm": [2209], "bonded_neighbours_Å": {"Si11": "Si159 2.34, Si27 2.41, Si23 2.41, Si12 2.42", "Si12": "Cl160 2.08, Si24 2.35, Si28 2.36, Si11 2.42", "Si159": "H163 1.48, Cl162 2.05, Cl161 2.07, Si11 2.34", "Cl160": "Si12 2.08"}, "loewdin_charges_e": {"Si11": -0.07, "Si12": 0.38, "Si159": 0.8, "Cl160": -0.24, "mean of all atoms": 0.04}, "gap_eV": {"r²SCAN+rVV10": 1.87, "HSE06-D3(BJ)": 2.33}, "dipole_e_Å": -0.04}]}, "structures": {"about": "Positions in Å of the reacting groups and the atoms that hold them, with the vacuum along +z. The slab is periodic in its plane, so two bonded atoms may be printed a cell apart. The minima and saddles are r²SCAN+rVV10's.", "the path's start": "Si11 8.26 7.53 15.14; Si12 10.47 7.66 14.53; Si23 7.90 5.56 13.76; Si24 11.39 5.69 13.74; Si27 7.79 9.51 13.83; Si28 11.41 9.65 13.75; Si159 10.63 8.70 18.30; Cl160 12.18 7.91 17.21; Cl161 9.62 7.18 19.19; Cl162 11.42 9.93 19.71; H163 9.75 9.46 17.41", "the saddle": "Si11 8.27 7.53 15.15; Si12 10.56 7.66 14.66; Si23 7.89 5.56 13.77; Si24 11.38 5.70 13.73; Si27 7.79 9.50 13.82; Si28 11.41 9.64 13.76; Si159 9.42 7.65 18.06; Cl160 11.29 7.66 17.00; Cl161 8.61 5.79 18.17; Cl162 10.22 7.93 19.94; H163 8.62 8.85 17.85", "the path's end": "Si11 8.40 7.53 14.95; Si12 10.81 7.66 14.94; Si23 7.89 5.52 13.72; Si24 11.37 5.73 13.73; Si27 7.79 9.55 13.78; Si28 11.41 9.61 13.76; Si159 7.27 7.49 17.00; Cl160 11.69 7.63 16.83; Cl161 6.10 5.79 17.01; Cl162 8.49 7.42 18.65; H163 6.34 8.62 17.19"}, "run_times": ["relaxations with the learned potential PET-MAD and D3(BJ) (158 atoms): 54 s on 8 vCPUs (AMD EPYC).", "search for the step's paths with the learned potential PET-MAD and D3(BJ) (163 atoms): 1,875 s on 16 vCPUs (Intel Xeon).", "r²SCAN+rVV10 relaxation in our DFT code, with the learned potential PET-MAD choosing the steps, 8 runs (158 to 163 atoms): 66 to 122 s each on 16 vCPUs (AMD EPYC, Intel Xeon).", "r²SCAN+rVV10 single point in our DFT code, with a search for lower electronic states, 11 runs (158 to 163 atoms): 92 to 318 s each on 16 vCPUs (AMD EPYC, AMD EPYC 9755, Intel Xeon 6975P-C).", "r²SCAN+rVV10 relaxation of a molecule in our DFT code, with the learned potential PET-MAD choosing the steps (5 atoms): 15 s on 8 vCPUs (AMD EPYC).", "r²SCAN+rVV10 single point of a molecule in our DFT code, with a search for lower electronic states (5 atoms): 18 s on 8 vCPUs (AMD EPYC).", "r²SCAN+rVV10 search for saddles and their ends in our DFT code, with the learned potential PET-MAD choosing the steps (163 atoms): 587 s on 16 vCPUs (AMD EPYC).", "search for the lowest product with the learned potential PET-MAD and D3(BJ) (163 atoms): 354 s on 16 vCPUs (Intel Xeon).", "rev-vdW-DF2 single point in our DFT code, with a search for lower electronic states, 2 runs (158 to 163 atoms): 92 to 177 s each on 16 vCPUs (AMD EPYC, AMD EPYC 9755).", "RPBE single point in our DFT code, with a search for lower electronic states, 2 runs (158 to 163 atoms): 91 to 124 s each on 16 vCPUs (AMD EPYC, AMD EPYC 9755).", "HSE06-D3(BJ) single point in our DFT code, with a search for lower electronic states (163 atoms): 25 s on one H100.", "ωB97M-V single point in our DFT code, with a search for lower electronic states (163 atoms): 88 s on one H100.", "rev-vdW-DF2 single point of a molecule in our DFT code, with a search for lower electronic states (5 atoms): 12 s on 8 vCPUs (AMD EPYC).", "RPBE single point of a molecule in our DFT code, with a search for lower electronic states (5 atoms): 7 s on 8 vCPUs (AMD EPYC).", "HSE06-D3(BJ) single point of a molecule in our DFT code, with a search for lower electronic states (5 atoms): 16 s on 8 vCPUs (AMD EPYC).", "HSE06-D3(BJ) single point in our DFT code, with a search for lower electronic states (158 atoms): 28 s on one H200.", "rev-vdW-DF2 single points on 3 structures in our DFT code, with a search for lower electronic states (163 atoms): 272 s on 16 vCPUs (AMD EPYC).", "RPBE single points on 3 structures in our DFT code, with a search for lower electronic states (163 atoms): 156 s on 16 vCPUs (AMD EPYC).", "HSE06-D3(BJ) single points on 3 structures in our DFT code, with a search for lower electronic states (163 atoms): 71 s on one H200.", "r²SCAN+rVV10 force constants by finite differences in our DFT code, 4 runs (158 to 163 atoms): 340 to 827 s each on 16 vCPUs (AMD EPYC).", "r²SCAN+rVV10 force constants by finite differences in our DFT code (5 atoms): 65 s on 8 vCPUs (AMD EPYC).", "single points of a molecule or a capped cluster in HSE06-D3(BJ), ωB97M-V, r²SCAN+rVV10, in a triple-zeta basis, in our DFT code, 5 runs (5 to 26 atoms): 5 to 47 s each on 8 vCPUs (AMD EPYC)."]}